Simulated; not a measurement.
{"formula": "AgAuTe4", "space_group": "P2/c", "property": "relaxed structure and ground state", "method": {"name": "vdW-DF-cx", "program": "VASP 6.6.1", "in_general": "The crystal is relaxed with density functional theory in VASP, a plane-wave PAW code, using vdW-DF-cx, a nonlocal van der Waals functional, with spin. DFT starts from a learned potential's guess (PET-MAD or PET-OMat) where that lies near the starting structure, and from the starting structure too where the guess goes far. A few collinear magnetic orders are tried wherever a moment survives, and the relaxation keeps the starting symmetry unless such an order lowers it. All this is at 0 K, for perfectly ordered crystals, without zero-point energy, spin–orbit coupling or a Hubbard U. VASP gives the energies, forces and stresses, and our own optimiser moves the atoms and the cell, with the stress corrected for the finite cutoff."}, "values": {"volume_Å3_per_atom": 27.07, "density_g_per_cm3": 8.33, "formation_energy_eV_per_atom": -0.049, "band_gap_eV": 0.0, "magnetic_order": "none"}, "structure": {"cell": {"a": 8.863, "b": 4.37, "c": 10.169, "beta": 124.43}, "sites": [["Ag", "2e", 0, 0.0079, 0.25], ["Au", "2b", 0.5, 0.5, 0], ["Te", "4g", 0.1951, 0.4796, 0.2009], ["Te", "4g", 0.3126, 0.0717, 0.0503]], "relaxed_in": "vdW-DF-cx", "starting_structure": "a measured one from the Crystallography Open Database", "before_relaxation": {"space_group": "P2/c", "cell": {"a": 8.864, "b": 4.478, "c": 10.178, "beta": 124.44}, "sites": [["Ag", "2e", 0, 0.0182, 0.25], ["Au", "2b", 0.5, 0.5, 0], ["Te", "4g", 0.2014, 0.4722, 0.2011], ["Te", "4g", 0.3089, 0.0955, 0.0455]]}}, "measured": ["Measured at an unlisted temperature: a = 8.864 Å, b = 4.478 Å, c = 10.178 Å and β = 124.44° (TMPM. Tschermaks Mineralogische und Petrographische Mitteilungen 33, 203, 1984; COD 1509207). The relaxed volume is 2.5% smaller. In the measured cell, the relaxed fractional coordinates put every atom within 0.12 Å of its measured place."], "notes_on_the_results": {"notes": ["Relaxed AgAuTe₄: space group P2/c, 12 atoms in the primitive cell, 27.07 Å³ per atom, 8.33 g/cm³", "Neighbours: Ag has 6 Te (2 at 2.75, 2 at 2.91 and 2 at 3.09 Å) [AgTe₆ octahedron, uneven bonds, angles 77 to 103°]. Au has 6 Te (2 at 2.70, 2 at 2.74 and 2 at 3.20 Å). Te1 has 1 Au at 2.70 Å, 1 Te at 2.90 Å and 2 Ag at 2.91 and 3.09 Å. Te2 has 2 Au at 2.74 and 3.20 Å, 1 Ag at 2.75 Å and 1 Te at 2.90 Å.", "Formation energy: −0.049 eV per atom, from fcc Ag (space group Fm-3m), fcc Au (space group Fm-3m) and trigonal Te (space group P3_121).", "Magnetism: no moments. No lower state came from starting with parallel spins.", "Band gap (vdW-DF-cx): none, as the valence and conduction bands overlap, by at least 0.56 eV. The density of states at the Fermi level, averaged over about 0.1 eV, is 0.20 per eV per atom."]}, "run_times": {"this_calculation": ["VASP, vdW-DF-cx single point, 4 runs (12 atoms): from 57 s (16 k-points, spin-polarised, light settings) to 4.0 min (144 k-points) on 16 vCPUs, summing to 8.1 min.", "The learned potential PET-OMat, finite-difference Hessian to precondition DFT's relaxation, 2 runs (12 atoms): 9 to 10 s each on 4 vCPUs (AMD EPYC).", "VASP, vdW-DF-cx relaxation, 2 runs (12 atoms): 9.3 min (60 k-points, 7 steps) and 25 min (144 k-points, 3 steps) on 16 vCPUs (Intel Xeon).", "VASP, vdW-DF-cx single point with band energies (12 atoms, 144 k-points, bands at 556 k-points): 14 min on 16 vCPUs (AMD EPYC).", "Together these used 15 vCPU-hours."]}}